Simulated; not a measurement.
{"material": "amorphous Sb₂₀Ge₁₄Se₅₀S₁₆", "nominal_atomic_percent": {"Ge": 14.0, "S": 16.0, "Sb": 20.0, "Se": 50.0}, "how_its_cells_were_made": "A learned potential (a NEP) cooled 6 melts of about 100 atoms (starting temperature 1200 K) at 0.7 K/ps, under 0.3 GPa, and another, PET-MAD, annealed them. VASP, in r²SCAN+rVV10 without spin, then relaxed each glass's atoms and volume at 0 K. The melts were cooled under a load, which was chosen to bring six trial glasses near their measured densities. So fast a quench leaves more disorder than a real glass has, and the composition may really crystallise or unmix.", "cell": "Number 5 of 6. One cell's values scatter about the glass's.", "atoms_in_the_cell": {"Ge": 14, "S": 16, "Sb": 20, "Se": 50}, "structure": {"method": "A learned potential's quench, last relaxed in r²SCAN+rVV10 by our DFT code.", "cubic_cell_side_angstrom": 14.249, "positions_angstrom": {"Ge": [[1.57, 8.62, 10.02], [5.05, 0.21, 9.23], [3.61, 2.28, 10.84], [8.02, 10.85, 10.18], [6.57, 13.2, 12.25], [6.1, 2.4, 4.24], [6.35, 8.76, 0.88], [0.21, 10.32, 2.79], [6.11, 9.03, 4.35], [10.36, 13.75, 4.4], [8.85, 4.77, 9.35], [13.62, 12.28, 5.76], [3.23, 4.69, 3.42], [12.54, 2.06, 12.25]], "S": [[4.35, 4.66, 1.5], [3.48, 0.01, 10.79], [8.54, 9.13, 0.69], [1.51, 3.39, 2.91], [12.76, 10.41, 14.08], [5.79, 7.85, 6.21], [8.79, 5.92, 5.15], [10.59, 0.33, 1.09], [8.08, 4.77, 11.42], [5.7, 7.6, 2.68], [6.16, 11.17, 11.37], [0.66, 6.64, 10.44], [5.52, 10.81, 0.75], [12.52, 4.19, 11.62], [10.29, 0.45, 6.4], [14.21, 6.61, 7.05]], "Sb": [[13.38, 5.51, 4.51], [13.93, 12.55, 13.97], [10.59, 11.9, 8.25], [12.93, 4.9, 13.93], [13.61, 4.3, 8.06], [3.49, 11.4, 1.96], [8.58, 7.24, 13.31], [8.29, 7.9, 6.58], [0.83, 0.34, 7.75], [2.32, 5.87, 6.84], [2.66, 5.46, 11.57], [4.88, 8.75, 9.12], [14.08, 8.66, 12.93], [8.13, 0.44, 1.44], [5.8, 12.94, 5.65], [8.44, 2.63, 12.69], [2.52, 3.3, 0.55], [10.76, 8.45, 10.03], [9.12, 2.61, 6.1], [9.92, 6.84, 3.17]], "Se": [[2.55, 8.92, 7.87], [13.65, 0.49, 10.82], [13.55, 1.98, 0.09], [4.75, 0.93, 2.94], [2.45, 6.75, 4.35], [12.58, 8.88, 2.39], [5.96, 7.35, 13.28], [5.26, 6.13, 9.53], [14.11, 12.12, 8.06], [11.28, 9.45, 7.69], [4.42, 10.68, 4.52], [4.67, 2.48, 8.7], [11.47, 4.83, 2.75], [1.41, 5.62, 13.96], [1.48, 3.28, 10.8], [2.81, 0.02, 13.83], [4.81, 4.2, 5.11], [9.95, 3.76, 0.25], [10.38, 1.16, 11.82], [6.7, 1.39, 6.33], [5.1, 13.94, 14.07], [10.14, 11.61, 10.89], [12.17, 7.98, 4.58], [11.43, 11.67, 4.98], [11.46, 1.03, 2.97], [3.7, 14.23, 4.81], [9.44, 2.59, 8.77], [8.12, 2.86, 3.2], [7.98, 11.52, 7.9], [7.17, 0.28, 10.37], [11.97, 3.95, 6.05], [11.93, 7.26, 12.93], [1.34, 3.39, 6.61], [8.36, 12.95, 3.39], [14.04, 10.05, 10.69], [4.42, 12.62, 7.87], [8.33, 5.34, 0.93], [4.68, 3.4, 12.58], [14.22, 12.63, 2.27], [2.06, 9.25, 1.75], [12.82, 1.29, 8.73], [2.23, 11.95, 13.46], [6.93, 5.46, 7.99], [8.36, 9.66, 4.51], [10.71, 6.12, 8.76], [8.11, 8.47, 10.18], [3.49, 8.88, 11.38], [8.37, 12.82, 13.69], [0.75, 10.48, 5.07], [0.01, 0.26, 5.28]]}}, "density": {"method": "The volume that VASP's r²SCAN+rVV10 gave after the learned potential's quench.", "known_error": "It was about 4% under the measured density in 32 chalcogenide glasses and films.", "g_per_cm3": 4.54}, "thermal_conductivity": {"method": "Calculated by the harmonic theory of Allen and Feldman, in r²SCAN+rVV10 without spin, by our plane-wave PAW DFT code. That relaxed the cell's atoms again at its volume, to 0.003 eV/Å, and found its force constants by perturbation theory, at 300 eV and Γ. They were interpolated to 4×4×4 wavevectors, with the long-ranged forces of the Born charges. A mode's diffusivity sums its couplings to the others by the heat flux, and we gave that sum's delta function a Gaussian's standard deviation of 0.4 meV, which is four spacings of the lower half of the modes. The modes have Bose–Einstein statistics, and the structure is frozen at every temperature. Anharmonicity, the long free paths of sound waves, any electrons' heat and a film's interfaces are left out.", "known_error": "It usually reads low, and it failed its check on changes. For about 35 chalcogenide glasses and films at room temperature, it gave a median of about 0.75 of the measured value, and 0.6 to 1.15 for eight in ten. Most bulk selenides read about 0.7, as did Ge₂Sb₂Te₅, the best-measured film, while one laboratory's films and two Te-rich glasses mostly read high. It followed the changes among bulk Ge–Ga–Se glasses, but among like tellurides it did worse than assuming none. Other temperatures are unchecked, and many such glasses soften or crystallise below 600 K.", "at_300_k_w_per_m_k": 0.157, "along_x_y_and_z_at_300_k_w_per_m_k": [0.142, 0.152, 0.177], "by_temperature_w_per_m_k": {"100 K": 0.141, "150 K": 0.15, "200 K": 0.154, "250 K": 0.156, "300 K": 0.157, "400 K": 0.158, "500 K": 0.159, "600 K": 0.159}}, "dielectric_response": {"method": "Perturbation theory in r²SCAN+rVV10 by our DFT code, on one shifted k-point, with the ions' part from the harmonic modes at Γ. One soft mode can dominate that part in a cell.", "known_error": "These weren't checked against measurements, and defect levels in a quenched cell's gap can inflate them. In 99 chalcogenide cells the electronic constant was a median 6% above that of a method in VASP, and the static one 9%. In this cell, the program warned that the k-points may be too few for this response.", "electronic_dielectric_constant": 7.92, "static_dielectric_constant": 16.4, "mean_born_charges_e": {"Ge": 2.56, "S": -1.75, "Sb": 3.17, "Se": -1.42}}, "run_times": ["r²SCAN+rVV10 relaxation, perturbation theory with a field and Allen–Feldman sums in our DFT code (100 atoms): 932 s on 16 vCPUs (AMD EPYC)."]}